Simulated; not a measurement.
{"formula": "EuAcAl3O7", "space_group": "P2_1", "property": "refractive index and optical absorption", "method": {"name": "r²SCAN by independent particles, moved to HSE06's gap, without excitons, local fields, phonons or spin–orbit coupling", "program": "dft", "known_error": "Our tests don't cover a spectrum that fails its checks."}, "notes": ["The remaining notes are on the crystal's structure and ground state.", "r²SCAN can make the volume of a compound of divalent Eu 5% too small.", "r²SCAN puts europium's filled 4f states too high, so the real gap may be much wider than r²SCAN's.", "r²SCAN can choose the wrong magnetic order, or give one to a crystal that really has none."], "caution": "Some of these results are doubtful; see the notes after them.", "values": {"refractive_index_at_589_nm": null, "onset_of_direct_absorption_at_1_per_μm_eV": null}, "structure": {"cell": {"a": 5.302, "b": 7.955, "c": 7.944, "beta": 90.35}, "sites": [["Eu", "2a", 0.0132, 0, 0.4185], ["Al", "2a", 0.4628, 0.4797, 0.8874], ["Al", "2a", 0.4653, 0.1943, 0.6025], ["Al", "2a", 0.4998, 0.3368, 0.2458], ["Ac", "2a", 0.0055, 0.6751, 0.0943], ["O", "2a", 0.2078, 0.6925, 0.3863], ["O", "2a", 0.2103, 0.9738, 0.1045], ["O", "2a", 0.3099, 0.4155, 0.0775], ["O", "2a", 0.3171, 0.675, 0.8451], ["O", "2a", 0.3177, 0.0058, 0.6746], ["O", "2a", 0.3235, 0.2444, 0.4078], ["O", "2a", 0.332, 0.342, 0.7405]], "relaxed_in": "r²SCAN", "starting_structure": "a guess, made by putting other elements into another crystal's structure, and relaxing or resizing it with learned potentials"}, "ground_state": {"method": "r²SCAN", "program": "dft", "energy_above_hull_meV_per_atom": 0, "magnetic_order": "ferromagnetic", "kind_of_order_is_decided_in_this_method": false}, "notes_on_the_results": {"notes": ["The unshifted direct gap is under 0.15 eV. The dipoles grow as one over that gap, and a shift doesn't shrink them, so the absorption near the edge can be far too high. So none of the figures in these notes is given as a value.", "Optical spectrum by independent particles, in the DFT code with r²SCAN, without excitons, local fields, phonons or spin–orbit coupling. Every transition is moved up by 1.88 eV, which makes the least direct gap 1.97 eV, as in HSE06. That is also its band gap, to within 0.02 eV.", "The transition across r²SCAN's least direct gap, at Γ, is forbidden or nearly so: its Kane energy 2|p|²/m is under 0.01 eV. No transition at that point up to 3.0 eV higher has a mean Kane energy of 1 eV.", "Averaged over polarisations, absorption reaches 1 per μm (10⁴ cm⁻¹) at 1.99 eV, which is 0.03 eV above the band gap of 1.95 eV, and 10 per μm at 4.02 eV. At 589 nm (2.10 eV) it is 4.2 per μm.", "The polarisations' onsets lie close together: their spread, from where one reaches 1 per μm to where all do, is 0.01 eV.", "Up to 9 eV, the mean ε₂, smoothed by 0.1 eV, has peaks of 0.57 at 2.1 eV, 0.81 at 4.0 eV and 0.31 at 5.1 eV.", "With the ions held, the mean permittivity is 3.13 in the static limit, for a long-wave index of 1.77 and a birefringence of 0.011. At 589 nm the mean refractive index is 1.86 (1.85 at 5° from c, 1.86 nearly perpendicular to the bc plane and 1.86 along b), with a birefringence of 0.011. That photon's energy lies above the direct gap, so the index there is the real part of a complex one, and can change fast with the wavelength. The mean index doesn't rise from 656 nm to 486, where it is 1.87 and 1.75, so it has no Abbe number.", "Sunlight (AM1.5G) offers 15.6 mA/cm² above the band gap of 1.95 eV, of which a film 500 nm thick on a mirror, with no reflection at its front, absorbs 12.5. With only the radiative loss of a perfect absorber with that gap, the film's efficiency would be 19.0%.", "The shift exceeds the gap that it corrects, so the strength of the absorption near the edge is uncertain. In a magnet one shift for all transitions is crude, and those within an ion's own shell, which colour many such crystals, are missing. r²SCAN misplaces the f levels of Eu, so the transitions from or to them are unreliable.", "The remaining notes are on the crystal's structure and ground state.", "The magnetic order is undecided, since the lowest states are too close to rank with confidence."]}, "run_times": {"this_property": ["HSE06 single point with band energies (24 atoms, 24 k-points, bands at 4 k-points, spin-polarised): 87 s on 32 vCPUs (Intel Xeon).", "r²SCAN single point with independent-particle optics, 2 runs (24 atoms, 280 k-points, spin-polarised): 6.1 min (1 k-point for the optics, 76 empty bands) and 28 min (120 empty bands, k·p interpolation between the k-points) on 16 vCPUs (Intel Xeon).", "Together these used 9.8 vCPU-hours."]}}